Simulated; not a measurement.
{"formula": "Rb2Se2", "space_group": "P-62m", "property": "orbital make-up of the electronic states", "method": {"name": "r²SCAN+rVV10, with Löwdin's projections of the states", "program": "our DFT code", "known_error": "In our tests on 61 crystals, our DFT code and VASP agreed within 0.05 eV on a centre and 1 point on a share nine times in ten, but another choice of orbitals often changes a share by 10 to 60% of itself, and typically moves a centre by 0.1 eV, or by 0.3 for an early metal's d and 0.7 for a metal's p."}, "notes": ["Our DFT code projects the states on free atoms' orbitals, made orthogonal by Löwdin's method, and our own script averages over energy, so counts and shares are approximate.", "A shell's centre is the mean energy of the middle 80% of its filled states, over all its element's atoms, and its marks are the means around their 10% and 90% points. Its count includes its share of the bonds, so a formally empty shell has one too.", "Energies are from the valence-band top, and states are counted down to −17 eV. A shell may have gaps between its marks, so its centre is a mean and needn't be a level. Weight in a distant band can pull a mark far out, and the centre too.", "The shares of the highest filled and the lowest empty state are means over any states that are degenerate with them. Those within 0.3 eV can differ, since a flatter band nearby can outweigh that state.", "The rest of the states lies in shells that aren't named, such as most elements' outer s, or in no orbital, as between the atoms. Most metals' empty p shells aren't projected on, so their neighbours' counts and shares take in part of that weight.", "These states are calculated without spin–orbit coupling, which would split Rb 4p and Se 4p.", "The remaining notes are on the crystal's structure and ground state.", "A real form can lie above another if it is made at high pressure or temperature. DFT can also misrank two forms, as r²SCAN puts rutile above anatase, and hcp Co above bcc.", "The gap in r²SCAN+rVV10 is typically 20 to 30% too narrow, by our tests."], "structure": {"cell": {"a": 9.272, "c": 6.145}, "sites": [["Rb", "3f", 0.3134, 0, 0], ["Rb", "3g", 0.6479, 0, 0.5], ["Se", "2e", 0, 0, 0.3045], ["Se", "4h", "1/3", "2/3", 0.1969]], "relaxed_in": "r²SCAN+rVV10", "starting_structure": "a calculated one from the Materials Project"}, "values": {"filled_shells": {"Rb 4p": {"electrons_per_atom": 6.0, "centre_eV": -10.85, "lower_mark_eV": -11.2, "upper_mark_eV": -10.5}, "Se 4p": {"electrons_per_atom": 4.8, "centre_eV": -1.65, "lower_mark_eV": -4.0, "upper_mark_eV": -0.2}}, "shares_within_0.3_eV_of_the_valence_band_top_percent": {"Se 4p": 96, "the rest": 4}, "shares_within_0.3_eV_of_the_conduction_band_bottom_percent": {"Se 4p": 73, "the rest": 27}, "shares_of_the_highest_filled_state_percent": {"Se 4p": 98, "the rest": 2}, "shares_of_the_lowest_empty_state_percent": {"Se 4p": 66, "the rest": 34}}, "ground_state": {"method": "r²SCAN+rVV10", "program": "our DFT code", "energy_above_hull_meV_per_atom": 14, "magnetic_order": "none"}, "notes_on_the_results": {"notes": ["The highest energy at which Rb 4p holds most of the states is −10.58 eV, with no empty range between that and the next filled states.", "The remaining notes are on the crystal's structure and ground state.", "The crystal lies 14 meV per atom above another structure of this formula, one built by analogy with a form of RbTe, in space group Pbam."]}, "run_times": {"this_property": ["Our DFT code, r²SCAN+rVV10 single point with density of states (12 atoms, 36 k-points, 441-point k-mesh for the density of states): 30 s on 16 vCPUs (AMD EPYC)."]}}